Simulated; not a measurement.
{"formula": "La4Ir2S", "space_group": "C2/m", "property": "optical response and colour of a metal", "method": {"name": "r²SCAN", "program": "dft", "known_error": "In our tests on 21 metals, its reflectance near 633 nm missed the measured one by 4 percentage points in the median, but by 19 to 28 in copper, TiN and AuAl₂, and in an earlier test by 38 in VN."}, "notes": ["The spectrum is that of independent particles, without local fields or spin–orbit coupling. The free electrons' damping isn't calculated, but taken as 0.1 eV. The transitions between bands are smeared by 0.1 eV, and their lifetimes, which would smooth peaks and dips, are left out.", "A reflectance is a flat surface's at normal incidence, and the colour is that of its mirror reflection in daylight. They and ε are means over polarisations. The film is free-standing and has that mean ε, and the sunlight is AM1.5G. The sphere is far smaller than the wavelength, and a value for a range is a mean over photon energy. The dip is the lowest clear local minimum from 390 to 750 nm, and its place is only rough.", "r²SCAN misplaces the f levels of La, so the transitions from or to them are unreliable.", "The lowest plasmon is taken as the first energy at which ε₁ rises through zero with an ε₂ under 2, or under 5 if that zero is sharp. The strongest peak of energy loss can lie far higher. Over 8 eV ε₁ often grazes zero, so the plasmon can be many eV wide, and another zero could have counted. Its energy hasn't been tested against measurement."], "values": {"unscreened_plasma_energy_of_free_electrons_eV": 2.04, "least_unscreened_plasma_energy_over_polarisations_eV": 1.22, "polarisation_of_plasmon_and_onset": "in the direction in which the crystal conducts best", "lowest_plasmon_eV": 11.58, "interband_onset_eV": null, "reflectance_percent": {"450 nm": 38, "550 nm": 31, "633 nm": 30, "650 nm": 32}, "permittivity_at_633_nm": {"ε1": 3.7, "ε2": 6.8}, "dip_in_reflectance": {"wavelength_nm": 600, "reflectance_percent": 29}, "interband_ε2": {"0.5 eV": 38, "0.75 eV": 26, "1 eV": 28, "1.25 eV": 17, "1.5 eV": 11, "2 eV": 6.5, "3 eV": 14, "5 eV": 7.8}, "colour_CIELAB": {"L*": 62, "a*": 2, "b*": -9, "C*": 9}, "sunlight_absorbed_by_an_opaque_piece_percent": 56, "daylight_through_a_10_nm_film_percent": 49, "width_of_hyperbolic_range_eV": 0.0, "absorption_of_a_small_sphere_in_water_um2_per_um3": {"400 to 700 nm": 12, "700 to 1350 nm": 9.7}, "mean_interband_ε2_from_800_to_2500_nm": 23}, "structure": {"cell": {"a": 15.585, "b": 4.192, "c": 7.272, "beta": 115.25}, "sites": [["La", "4i", 0.1345, 0, 0.4533], ["La", "4i", 0.3542, 0, 0.9956], ["Ir", "4i", 0.2705, 0, 0.276], ["S", "2a", 0, 0, 0]], "relaxed_in": "r²SCAN", "starting_structure": "a calculated one from the Alexandria database"}, "ground_state": {"method": "r²SCAN", "program": "dft", "energy_above_hull_meV_per_atom": 95, "magnetic_order": "none"}, "notes_on_the_results": {"notes": ["The free electrons' plasma energy is 2.04 eV (2.4 at 3° from c, 2.3 along b and 1.2 nearly perpendicular to the bc plane). The plasmon is given for light polarised in the direction in which the crystal conducts best. That polarisation's ε₁ first rises through zero at 1.67 eV, but with an ε₂ of 9.1 that is too damped to count as a plasmon. The lowest zero that is sharp, or has little loss, is the plasmon at 11.58 eV.", "Up to 8 eV, the mean ε₂ of the transitions between bands has a local peak of 14 at 3.1 eV. For light polarised in the direction in which the crystal conducts best, the ε₂ of the transitions between bands is already over 1 at 0.3 eV, the lowest energy that is looked at, so no onset is given. A clear window, in which it stays under 1 just above the plasmon, is looked for only where the plasmon lies under 5 eV.", "At 633 nm, depending on the polarisation, the reflectance runs from 28 to 33%, a contrast of 5 points.", "Between 0.5 and 5 eV, a small sphere of it in water absorbs with its most prominent peak at 1.88 eV, where its cross-section for each volume is 16 μm² per μm³ and ε is 0.59 + 8.0i for the polarisation that absorbs most. By 5 eV that cross-section has risen further, to 69. The sphere's plasmon needs ε₁ near −3.5 and a small ε₂.", "From 0.3 eV, the lowest energy that is looked at, to 1.14 eV, ε₁ is negative for one polarisation and positive for another, and that is the widest of several such stretches. But to count as hyperbolic it has to be larger in size than ε₂ in both, and no such range is 0.05 eV wide. Within that stretch it comes nearest at 0.47 eV, where ε is −35 + 62i at 5° from c and 17 + 29i nearly perpendicular to the bc plane."]}, "run_times": {"this_property": ["r²SCAN single point with independent-particle optics (7 atoms, 288 k-points, 144-point k-mesh for the optics, 160 bands, k·p interpolation between the k-points): 2.5 min on 4 vCPUs (AMD EPYC)."]}}